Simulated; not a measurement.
{"formula": "KTlGeO4", "space_group": "P2_1/m", "property": "orbital make-up of the electronic states", "method": {"name": "r²SCAN, with Löwdin's projections of the states", "program": "our DFT code", "known_error": "In our tests on 61 crystals, our DFT code and VASP agreed within 0.05 eV on a centre and 1 point on a share nine times in ten, but another choice of orbitals often changes a share by 10 to 60% of itself, and typically moves a centre by 0.1 eV, or by 0.3 for an early metal's d and 0.7 for a metal's p."}, "notes": ["Our DFT code projects the states on free atoms' orbitals, made orthogonal by Löwdin's method, and our own script averages over energy, so counts and shares are approximate.", "A shell's centre is the mean energy of the middle 80% of its filled states, over all its element's atoms, and its marks are the means around their 10% and 90% points. Its count includes its share of the bonds, so a formally empty shell has one too.", "What a shell has below the lowest energy that is counted, as in the 2s bands of N, O and F, is left out, so its count can be short.", "Energies are from the valence-band top, and states are counted down to −12 eV, or −17 for K 3p, Tl 6s and Ge 4s. A shell may have gaps between its marks, so its centre is a mean and needn't be a level. Weight in a distant band can pull a mark far out, and the centre too.", "The shares of the highest filled and the lowest empty state are means over any states that are degenerate with them. Those within 0.3 eV can differ, since a flatter band nearby can outweigh that state.", "The rest of the states lies in shells that aren't named, such as most elements' outer s, or in no orbital, as between the atoms. Most metals' empty p shells aren't projected on, so their neighbours' counts and shares take in part of that weight.", "These states are calculated without spin–orbit coupling, which would split Tl 6p.", "The remaining notes are on the crystal's structure and ground state.", "The gap in r²SCAN is typically 20 to 30% too narrow, by our tests."], "values": {"filled_shells": {"K 3p": {"electrons_per_atom": 6.0, "centre_eV": -11.42, "lower_mark_eV": -11.5, "upper_mark_eV": -11.4}, "Tl 6s": {"electrons_per_atom": 0.8, "centre_eV": -5.04, "lower_mark_eV": -6.1, "upper_mark_eV": -3.4}, "Tl 6p": {"electrons_per_atom": 0.7, "centre_eV": -2.66, "lower_mark_eV": -4.5, "upper_mark_eV": -1.3}, "Ge 4s": {"electrons_per_atom": 0.6, "centre_eV": -6.15, "lower_mark_eV": -6.7, "upper_mark_eV": -5.3}, "Ge 4p": {"electrons_per_atom": 1.0, "centre_eV": -3.36, "lower_mark_eV": -5.6, "upper_mark_eV": -2.2}, "O 2p": {"electrons_per_atom": 5.0, "centre_eV": -1.86, "lower_mark_eV": -5.0, "upper_mark_eV": -0.3}}, "shares_within_0.3_eV_of_the_valence_band_top_percent": {"O 2p": 95, "the rest": 4}, "shares_within_0.3_eV_of_the_conduction_band_bottom_percent": {"O 2p": 32, "Tl 6s": 31, "Ge 4s": 3, "Ge 4p": 1, "Tl 6p": 1, "the rest": 32}, "shares_of_the_highest_filled_state_percent": {"O 2p": 98, "the rest": 1}, "shares_of_the_lowest_empty_state_percent": {"Tl 6s": 30, "O 2p": 28, "Ge 4s": 3, "Ge 4p": 1, "the rest": 39}}, "structure": {"cell": {"a": 5.683, "b": 5.819, "c": 7.245, "beta": 107.6}, "sites": [["K", "2e", 0.1998, 0.25, 0.4363], ["Tl", "2e", 0.2974, 0.25, 0.9552], ["Ge", "2e", 0.7596, 0.25, 0.8377], ["O", "2e", 0.9457, 0.25, 0.6855], ["O", "2e", 0.9725, 0.25, 0.0695], ["O", "4f", 0.4598, 0.5228, 0.1887]], "relaxed_in": "r²SCAN", "starting_structure": "a calculated one from the Alexandria database"}, "ground_state": {"method": "r²SCAN", "program": "our DFT code", "energy_above_hull_meV_per_atom": 66, "magnetic_order": "none"}, "notes_on_the_results": {"notes": ["The highest energy at which K 3p holds most of the states is −11.31 eV, and the next band begins 1.25 eV above that."]}, "run_times": {"this_property": ["Our DFT code, r²SCAN single point with density of states (14 atoms, 100 k-points, 800-point k-mesh for the density of states): 22 s on 16 vCPUs (AMD EPYC)."]}}